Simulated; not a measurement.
{"formula": "La4IrTe2Se", "space_group": "P2/m", "property": "orbital make-up of the electronic states", "method": {"name": "r²SCAN+rVV10, with Löwdin's projections of the states", "program": "our DFT code", "known_error": "In our tests on 61 crystals, our DFT code and VASP agreed within 0.05 eV on a centre and 1 point on a share nine times in ten, but another choice of orbitals often changes a share by 10 to 60% of itself, and typically moves a centre by 0.1 eV, or by 0.3 for an early metal's d and 0.7 for a metal's p."}, "notes": ["Our DFT code projects the states on free atoms' orbitals, made orthogonal by Löwdin's method, and our own script averages over energy, so counts and shares are approximate.", "A shell's centre is the mean energy of the middle 80% of its filled states, over all its element's atoms, and its marks are the means around their 10% and 90% points. Its count includes its share of the bonds, so a formally empty shell has one too.", "Energies are from the Fermi level, and states are counted down to −12 eV, or −17 for La 5d, Te 5s, Te 5p and Se 4p. A shell may have gaps between its marks, so its centre is a mean and needn't be a level. Weight in a distant band can pull a mark far out, and the centre too.", "Densities of states are of both spins, and are converged to about 5%, except beside narrow peaks and in dips. Those at the Fermi level are averaged over about 0.1 eV, so beside a steep edge they take in its tail.", "The rest of the states lies in shells that aren't named, such as most elements' outer s, or in no orbital, as between the atoms. Most metals' empty p shells aren't projected on, so their neighbours' counts and shares take in part of that weight.", "The d shell of La is wide enough to take in part of the neighbours' states, so its weight in the filled states and at the Fermi level can be too high.", "The f shell of La is empty in the free atom, so its count is mixed in from other states, and its weight in the filled states and at the Fermi level depends much on the projection.", "These states are calculated without spin–orbit coupling, which would split Ir 5d, Se 4p and Te 5p."], "values": {"filled_shells": {"La 5d": {"electrons_per_atom": 2.1, "centre_eV": -2.77, "lower_mark_eV": null, "upper_mark_eV": -0.2}, "La 4f": {"electrons_per_atom": 0.2, "centre_eV": -2.36, "lower_mark_eV": -4.0, "upper_mark_eV": -0.2}, "Ir 5d": {"electrons_per_atom": 8.0, "centre_eV": -2.56, "lower_mark_eV": -3.2, "upper_mark_eV": -2.1}, "Te 5s": {"electrons_per_atom": 1.6, "centre_eV": -11.72, "lower_mark_eV": -12.0, "upper_mark_eV": -11.5}, "Te 5p": {"electrons_per_atom": 4.4, "centre_eV": -3.41, "lower_mark_eV": -4.4, "upper_mark_eV": -2.3}, "Se 4p": {"electrons_per_atom": 4.5, "centre_eV": -4.19, "lower_mark_eV": -4.8, "upper_mark_eV": -3.2}}, "states_at_the_fermi_level_per_eV_per_atom": 0.73, "mean_states_per_eV_per_atom_in_ranges_from_the_fermi_level": {"−1.5 to 0 eV": 0.25, "−0.3 to 0 eV": 0.86, "0 to 0.3 eV": 0.66, "0 to 1.5 eV": 0.79}, "shares_at_the_fermi_level_percent": {"La 5d": 70, "La 4f": 7, "Te 5p": 4, "Ir 5d": 3, "Se 4p": 1, "the rest": 14}, "states_at_the_fermi_level_per_eV_per_atom_of_its_element": {"La 5d": 1.03, "La 4f": 0.099, "Ir 5d": 0.19, "Te 5s": 0.01, "Te 5p": 0.1, "Se 4p": 0.062}}, "structure": {"cell": {"a": 7.733, "b": 4.303, "c": 7.883, "beta": 109.33}, "sites": [["La", "2m", 0.2522, 0, 0.7715], ["La", "2n", 0.2149, 0.5, 0.2063], ["Ir", "1a", 0, 0, 0], ["Te", "1f", 0, 0.5, 0.5], ["Te", "1g", 0.5, 0, 0.5], ["Se", "1e", 0.5, 0.5, 0]], "relaxed_in": "r²SCAN+rVV10", "starting_structure": "a calculated one from the Alexandria database"}, "ground_state": {"method": "r²SCAN+rVV10", "program": "our DFT code", "energy_above_hull_meV_per_atom": 11, "magnetic_order": "none"}, "notes_on_the_results": {"notes": ["Part of La 5d lies far down, among the s bands, which pull its lower mark down to −6.7 eV, so that isn't given as a value.", "Within 1.5 eV of the Fermi level the density of states, per eV and atom and averaged over about 0.1 eV, is highest (2.14) at the upper end of that range. Unaveraged, it is under 0.002, as in a gap or a very light band, from about −1.67 to −0.92 eV."]}, "run_times": {"this_property": ["Our DFT code, r²SCAN+rVV10 single point with density of states (8 atoms, 200 k-points, 1,215-point k-mesh for the density of states): 47 s on 16 vCPUs (AMD EPYC)."]}}